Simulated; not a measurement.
{"title": "On amorphous ZrF₄, one Zr atom takes 2 CO", "sort": "ligand addition", "process": "A model of a step in thermal atomic layer etching. Materials and reagents are varied systematically, so this pair needn't be a known or workable etch.", "surface": "amorphous ZrF₄. The reacting atom is one of the top Zr atoms, chosen for its low coordination. It starts with 6 F as neighbours, of which 1 F is terminal.", "notation": "Each energy is that of its equation's right side less the left, so it's negative where energy is released. What isn't in square brackets is a gas.", "series": [{"series": "On fluorides and fluorinated surfaces, a metal atom takes 2 CO", "what_changes": "the surface", "here": "amorphous ZrF₄"}, {"series": "On surfaces of ZrF₄, a metal atom takes 2 CO", "what_changes": "the face or the site", "here": "amorphous ZrF₄"}, {"series": "On amorphous ZrF₄, one Zr atom takes 2 of a neutral base", "what_changes": "the ligand", "here": "CO"}, {"series": "On amorphous ZrF₄, one Zr atom takes one CO after another", "what_changes": "their number", "here": 2}], "method": {"slab": "The slab is the lowest of 16 melts that were quenched within about 25 ps by the learned potential PET-MAD with D3(BJ). Both its sides were relaxed in r²SCAN+rVV10 before its lowest atoms were held. For this record DFT relaxed all but the 29 held atoms of the slab's 105 (Zr₂₁F₈₄), in a periodic cell of 11.80 by 11.80 Å at 90° (1.39 nm²) that is 32.5 Å high.", "dft": "Plane-wave PAW DFT in our DFT code, with a cutoff of 570 eV (around which the plane waves fade out), the Γ point alone, Gaussian smearing of 0.02 eV and a dipole correction. Each gas is one molecule in a box, at the same cutoff. Structures were converged on r²SCAN+rVV10's own forces, to 0.03 eV/Å unless a doubt says otherwise, by our optimiser, in which a learned potential only chooses the next point. Each energy is then a single point with a search for lower electronic states, magnetic ones included. The values in HSE06-D3(BJ), rev-vdW-DF2, RPBE and ωB97M-V are such single points on r²SCAN+rVV10's structures, and not those methods' own minima or saddles. RPBE has no dispersion term, so can put a state that dispersion binds, as it does a large adsorbed molecule, far too high.", "search": "Each changed surface was searched with the potential PET-MAD-S 1.6, learned from r²SCAN without spin, with D3(BJ) added, in 144 to 480 relaxations from random starts, short hot dynamics, ligands placed anew and hops of anions. Only forms in which every ligand is whole and bonded to the reacting atom, and no other metal atom has moved by over 1.6 Å, were counted. Those counts include a deeper search, from new starts and with more moves of anions, for the surface with 2 CO on its Zr atom and the surface without its Zr atom and 4 F. More starts were then made from these states' forms and their relatives' (with other ligands, or more or fewer, on this slab or a like one), and most were first relaxed and ranked with a second learned potential. Such a start led DFT to the given form of [the surface with 2 CO on its Zr atom]. This record's counts and times leave out that ranking, and the starts that weren't kept. Molecules' shapes and spins were searched with the learned potential OrbMol-v2. DFT relaxed the lowest one or few of each, and its own lowest is given. A lower form may exist."}, "known_errors": ["This sort of step hasn't been checked against measurements on surfaces.", "Those repeats were made without any deeper search. On halides, slabs with 1.5 to 2.1 times the atoms changed 12 cases' energies by 0.076 eV on average (2.1% of their mean size), and by at most 0.22. VASP, on the same structures and where it found the same total moments, changed 26 cases' energies by 0.035 eV on average (1.3% of their mean size), and by at most 0.18. A finer k-mesh changed 24 cases' energies by 0.007 eV on average (0.2% of their mean size), and by at most 0.08.", "With two or more ligands on the atom, one search alone can miss a far lower form. ", "Molecules and crystals passed our check of the changes between like cases, against measured or tabulated enthalpies, which include the vibrations that these energies lack. r²SCAN+rVV10's mean errors, with their shares of the enthalpies' mean size, were 0.17 eV (5%) for 19 sublimations of halides, 0.10 eV (9%) for 13 gaseous dimers and adducts, 0.31 eV (33%) for 9 gas reactions that each exchange two to four F for Cl (half of it from InF₃ alone) and 0.33 eV (35%) for 4 reactions that form gaseous acetylacetonates. In the first two groups its values mostly lie above the enthalpies. On r²SCAN+rVV10's structures the four shares were 4, 8, 50 and 52% in HSE06-D3(BJ); 11, 10, 39 and 46% in rev-vdW-DF2; 43, 42, 41 and 53% in RPBE; 4, 5, 35 and 24% in ωB97M-V.", "Energies are electronic ones, extrapolated to no smearing, with no zero-point, thermal or entropy terms and no spin–orbit coupling. They hold for this slab and coverage, and the slab's size wasn't varied for this case.", "These are differences between minima. No barrier was calculated, nor any decomposition of the ligands, and each gas is the one written molecule, though some would condense or form larger ones."], "doubts": ["An amorphous surface has many unlike sites, and this is one site of one small model."], "values": [{"quantity": "energy to take up the last ligand", "definition": "[the surface with 1 CO on its Zr atom] + CO → [the surface with 2 CO on its Zr atom]", "eV": {"r²SCAN+rVV10": -0.46, "HSE06-D3(BJ)": -0.55, "rev-vdW-DF2": -0.39, "RPBE": -0.04, "ωB97M-V": -0.41}, "agreement": "The 4 methods with dispersion agree on the sign, and span 0.16 eV, or 35% of r²SCAN+rVV10's value. RPBE, without dispersion, has the same sign as r²SCAN+rVV10."}, {"quantity": "energy for the atom to leave with its ligands", "definition": "[the surface with 2 CO on its Zr atom] → [the surface without its Zr atom and 4 F] + ZrF₄(CO)₂", "eV": {"r²SCAN+rVV10": 3.19, "HSE06-D3(BJ)": 3.05, "rev-vdW-DF2": 2.54, "ωB97M-V": 3.15}}, {"quantity": "energy for the atom to leave as its plain halide", "definition": "[the starting surface] → [the surface without its Zr atom and 4 F] + ZrF₄", "eV": {"r²SCAN+rVV10": 2.97, "HSE06-D3(BJ)": 2.73, "rev-vdW-DF2": 2.39, "ωB97M-V": 2.97}}, {"quantity": "energy of the whole removal from this site", "definition": "[the starting surface] + 2 CO → [the surface without its Zr atom and 4 F] + ZrF₄(CO)₂", "eV": {"r²SCAN+rVV10": 2.35, "HSE06-D3(BJ)": 2.21, "rev-vdW-DF2": 1.91, "ωB97M-V": 2.43}}], "states": {"about": "All of these are r²SCAN+rVV10's, unless a key names another method. An atom's number is its place in the cell, and a bonded neighbour is any atom within about 1.3 times the sum of the covalent radii. A slab's gap and edges are those of the whole thin slab at its k-points, surface states and underside included, so they aren't the material's own. Where a molecule has no bound empty level, its LUMO is a state of its box. The dipole is the whole cell's, and is positive where its positive end is on top. Numbers differ from state to state. Positions are those of the reacting atom, its ligands and their bonded neighbours, or of the atoms around a vacancy, with the vacuum along +z.", "each": [{"state": "the starting surface", "formula": "Zr₂₁F₈₄", "bonded_neighbours_Å": {"Zr91": "F26 1.87, F61 2.02, F31 2.03, F56 2.04, F35 2.05, F71 2.12"}, "bonds_that_tie_it_to_the_surface_Å": {"Zr91": [2.02, 2.03, 2.04, 2.05, 2.12]}, "bader_charges_e": {"Zr91": 2.89}, "gap_eV": {"r²SCAN+rVV10": 5.57, "HSE06-D3(BJ)": 7.06}, "band_edges_from_the_vacuum_eV": {"r²SCAN+rVV10": {"highest_filled": -10.66, "lowest_empty": -5.09}, "HSE06-D3(BJ)": {"highest_filled": -11.84, "lowest_empty": -4.78}}, "dipole_e_Å": -0.31, "positions_Å": "F26 0.28 5.49 17.56; F31 -1.58 5.10 15.17; F35 2.39 5.20 15.39; F56 0.40 7.38 15.39; F61 0.55 3.36 15.47; F71 0.56 5.50 13.59; Zr91 0.37 5.36 15.69"}, {"state": "the surface with 1 CO on its Zr atom", "formula": "Zr₂₁COF₈₄", "other_starts_relaxed_by_dft_lie_higher_by_eV": [0.02, 0.06, 0.1], "bonded_neighbours_Å": {"Zr91": "F26 1.89, F61 2.04, F56 2.05, F31 2.05, F35 2.09, F71 2.13, C106 2.63"}, "bonds_that_tie_it_to_the_surface_Å": {"Zr91": [2.04, 2.05, 2.05, 2.09, 2.13]}, "ligands'_bonds_to_metal_atoms_Å": ["CO: C106–Zr91 2.63"], "rise_from_its_starting_place_Å": 0.03, "bader_charges_e": {"Zr91": 2.88, "C106": 1.19, "sum over the ligands": 0.06}, "gap_eV": {"r²SCAN+rVV10": 5.58, "HSE06-D3(BJ)": 7.06}, "dipole_e_Å": -0.06}, {"state": "the surface with 2 CO on its Zr atom", "formula": "Zr₂₁C₂O₂F₈₄", "other_starts_relaxed_by_dft_lie_higher_by_eV": [0.05, 0.05, 0.09, 0.17], "bonded_neighbours_Å": {"Zr91": "F26 1.90, F31 2.05, F35 2.06, F56 2.09, F71 2.10, F61 2.17, C108 2.60, C106 2.61"}, "bonds_that_tie_it_to_the_surface_Å": {"Zr91": [2.05, 2.06, 2.09, 2.1, 2.17]}, "ligands'_bonds_to_metal_atoms_Å": ["CO: C106–Zr91 2.61", "CO: C108–Zr91 2.60"], "rise_from_its_starting_place_Å": -0.09, "bader_charges_e": {"Zr91": 2.86, "sum over the ligands": 0.13}, "gap_eV": {"r²SCAN+rVV10": 5.94, "HSE06-D3(BJ)": 7.42}, "band_edges_from_the_vacuum_eV": {"r²SCAN+rVV10": {"highest_filled": -10.12, "lowest_empty": -4.18}, "HSE06-D3(BJ)": {"highest_filled": -11.29, "lowest_empty": -3.87}}, "dipole_e_Å": 0.32, "positions_Å": "F26 0.76 4.12 17.10; F31 -1.31 4.98 15.11; F35 2.63 5.23 15.01; F56 0.55 7.35 15.28; F61 0.74 3.37 14.60; F71 0.62 5.61 13.53; Zr91 0.66 5.29 15.61; C106 2.21 6.50 17.32; O107 2.93 6.96 18.03; C108 -0.90 6.39 17.37; O109 -1.63 6.85 18.09"}, {"state": "CO", "formula": "CO", "bader_charges_e": {"C1": 1.21}}, {"state": "the surface without its Zr atom and 4 F", "formula": "Zr₂₀F₈₀", "other_starts_relaxed_by_dft_lie_higher_by_eV": [0.04, 0.15, 0.18, 0.2], "bonded_neighbours_Å": {"F26": "Zr81 1.88", "F67": "Zr86 2.07, Zr82 2.27", "Zr81": "F26 1.88, F5 2.03, F22 2.06, F23 2.13, F55 2.13, F24 2.14, F15 2.39", "Zr82": "8 F at 1.87 to 2.27", "Zr86": "8 F at 2.04 to 2.71", "F34": "Zr90 1.88", "Zr100": "F20 1.88, F30 1.91, F47 2.07, F39 2.08, F45 2.10, F68 2.21", "Zr91": "F40 1.86, F33 2.06, F15 2.08, F19 2.12, F18 2.14, F1 2.26, F58 2.27"}, "gap_eV": {"r²SCAN+rVV10": 5.75, "HSE06-D3(BJ)": 7.24}, "dipole_e_Å": -0.05, "positions_Å": "F26 10.08 4.78 15.34; F34 16.35 15.96 15.55; F67 12.20 6.80 13.77; Zr81 9.21 3.91 13.92; Zr82 11.97 9.03 14.14; Zr86 11.76 6.28 11.81; Zr91 7.92 8.02 14.15; Zr100 13.15 12.91 14.83"}, {"state": "ZrF₄(CO)₂", "formula": "ZrC₂O₂F₄", "bonded_neighbours_Å": {"Zr1": "F4 1.91, F2 1.91, F5 1.92, F3 1.92, C8 2.72, C6 2.72"}, "bader_charges_e": {"Zr1": 2.75, "F2": -0.7, "F3": -0.71, "F4": -0.7, "F5": -0.71}, "homo_lumo_gap_eV": {"r²SCAN+rVV10": 6.58, "HSE06-D3(BJ)": 8.1}, "positions_Å": "Zr1 7.55 9.55 7.51; F2 6.56 8.16 6.66; F3 6.70 9.93 9.19; F4 7.16 11.00 6.32; F5 9.42 9.13 7.31; C6 8.89 11.68 8.54; O7 9.42 12.59 8.93; C8 7.97 7.35 9.05; O9 8.11 6.42 9.65"}, {"state": "ZrF₄", "formula": "ZrF₄", "bonded_neighbours_Å": {"Zr1": "F5 1.90, F3 1.90, F2 1.90, F4 1.90"}, "bader_charges_e": {"Zr1": 2.75, "F5": -0.69}}]}, "run_times": ["r²SCAN+rVV10 relaxation in our DFT code, with the learned potential PET-MAD choosing the steps, 20 runs (100 to 109 atoms): 60 to 453 s each on 16 vCPUs (AMD EPYC, AMD EPYC 9755, Intel Xeon).", "r²SCAN+rVV10 single point in our DFT code, with a search for lower electronic states, 20 runs (100 to 109 atoms): 83 to 688 s each on 16 vCPUs (AMD EPYC, AMD EPYC 9755, Intel Xeon).", "search for low forms with the learned potential PET-MAD and D3(BJ), 8 runs (100 to 109 atoms): 1,549 to 4,433 s each on 16 vCPUs (AMD EPYC, Intel Xeon).", "rev-vdW-DF2 single point in our DFT code, with a search for lower electronic states, 5 runs (100 to 109 atoms): 84 to 153 s each on 16 vCPUs (AMD EPYC, AMD EPYC 9755, Intel Xeon).", "RPBE single point in our DFT code, with a search for lower electronic states, 5 runs (100 to 109 atoms): 38 to 93 s each on 16 vCPUs (AMD EPYC, AMD EPYC 9755, Intel Xeon).", "HSE06-D3(BJ) single point in our DFT code, with a search for lower electronic states, 5 runs (100 to 109 atoms): 17 to 23 s each on one H100.", "ωB97M-V single point in our DFT code, with a search for lower electronic states, 5 runs (100 to 109 atoms): 43 to 83 s each on one H100.", "search for a molecule's low forms with the learned potential OrbMol-v2, 3 runs (3 to 9 atoms): 7 to 18 s each on 8 vCPUs (AMD EPYC, Intel Xeon).", "r²SCAN+rVV10 relaxation of a molecule in our DFT code, with the learned potential OrbMol-v2 choosing the steps, 3 runs (2 to 9 atoms): 11 to 41 s each on 16 vCPUs (AMD EPYC).", "r²SCAN+rVV10 single point of a molecule in our DFT code, with a search for lower electronic states, 3 runs (2 to 9 atoms): 36 to 65 s each on 8 vCPUs (AMD EPYC).", "rev-vdW-DF2 single point of a molecule in our DFT code, with a search for lower electronic states, 3 runs (2 to 9 atoms): 18 to 64 s each on 8 vCPUs (AMD EPYC, Intel Xeon).", "RPBE single point of a molecule in our DFT code, with a search for lower electronic states, 3 runs (2 to 9 atoms): 11 to 32 s each on 8 vCPUs (AMD EPYC).", "HSE06-D3(BJ) single point of a molecule in our DFT code, with a search for lower electronic states (2 atoms): 18 s on 8 vCPUs (AMD EPYC).", "ωB97M-V single point of a molecule in our DFT code, with a search for lower electronic states (2 atoms): 92 s on 8 vCPUs (AMD EPYC).", "HSE06-D3(BJ) single point of a molecule in our DFT code, with a search for lower electronic states, 2 runs (5 to 9 atoms): 12 to 15 s each on one H200.", "ωB97M-V single point of a molecule in our DFT code, with a search for lower electronic states, 2 runs (5 to 9 atoms): 14 s each on one H200."]}